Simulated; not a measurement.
{"formula": "VNiRuPt", "space_group": "Pmmm", "property": "optical response and colour of a metal", "method": {"name": "r²SCAN", "program": "dft", "known_error": "In our tests on 21 metals, its reflectance near 633 nm missed the measured one by 4 percentage points in the median, but by 19 to 28 in copper, TiN and AuAl₂, and in an earlier test by 38 in VN."}, "notes": ["The spectrum is that of independent particles, without local fields or spin–orbit coupling. The free electrons' damping isn't calculated, but taken as 0.1 eV. The transitions between bands are smeared by 0.1 eV, and their lifetimes, which would smooth peaks and dips, are left out.", "A reflectance is a flat surface's at normal incidence, and the colour is that of its mirror reflection in daylight. They and ε are means over polarisations. The film is free-standing and has that mean ε, and the sunlight is AM1.5G. The sphere is far smaller than the wavelength, and a value for a range is a mean over photon energy.", "These are the figures of the magnetic order that is given, and can change much with that order. The plasma energy and colour can be far off if the moments are false.", "The lowest plasmon is taken as the first energy at which ε₁ rises through zero with an ε₂ under 2, or under 5 if that zero is sharp.", "The remaining notes are on the crystal's structure and ground state.", "The magnetic orders were compared without spin–orbit coupling, which is strong on Ru, and can change which is lowest.", "r²SCAN can give a metal moments that are too large, or that the real one lacks, and can choose the wrong order."], "values": {"unscreened_plasma_energy_of_free_electrons_eV": 4.82, "least_unscreened_plasma_energy_over_polarisations_eV": 4.64, "polarisation_of_plasmon_and_onset": "none, as they are those of the mean ε", "lowest_plasmon_eV": null, "interband_onset_eV": null, "reflectance_percent": {"450 nm": 68, "550 nm": 68, "633 nm": 67, "650 nm": 67}, "permittivity_at_633_nm": {"ε1": -0.51, "ε2": 51}, "interband_ε2": {"0.5 eV": 50, "0.75 eV": 39, "1 eV": 40, "1.25 eV": 45, "1.5 eV": 52, "2 eV": 49, "3 eV": 28, "5 eV": 6.7}, "plasmonic_quality_−ε1/ε2_at_633_nm": 0.01, "colour_CIELAB": {"L*": 86, "a*": 0, "b*": 0, "C*": 0}, "sunlight_absorbed_by_an_opaque_piece_percent": 34, "daylight_through_a_10_nm_film_percent": 8, "width_of_hyperbolic_range_eV": 0.0, "absorption_of_a_small_sphere_in_water_um2_per_um3": {"400 to 700 nm": 6.8, "700 to 1350 nm": 2.5}, "mean_interband_ε2_from_800_to_2500_nm": 44}, "structure": {"cell": {"a": 3.569, "b": 3.732, "c": 3.942}, "sites": [["V", "1a", 0, 0, 0], ["Ni", "1g", 0, 0.5, 0.5], ["Ru", "1f", 0.5, 0.5, 0], ["Pt", "1d", 0.5, 0, 0.5]], "relaxed_in": "r²SCAN", "starting_structure": "a calculated one from the Alexandria database"}, "ground_state": {"method": "r²SCAN", "program": "dft", "energy_above_hull_meV_per_atom": 18, "magnetic_order": "ferrimagnetic"}, "notes_on_the_results": {"notes": ["The free electrons' plasma energy is 4.82 eV (4.6 along a, 4.8 along b and 5.0 along c). The mean ε₁ first rises through zero at 0.77 eV, but with an ε₂ of 44 that is too damped to count as a plasmon. The mean ε has no plasmon up to 24 eV.", "Up to 8 eV, the mean ε₂ of the transitions between bands has a local peak of 53 at 1.7 eV. It is already over 1 at 0.3 eV, the lowest energy that is looked at, so no onset is given.", "At 633 nm, by axis, ε is −4.8 + 56i along a, 2.9 + 51i along b and 0.46 + 45i along c. Depending on the polarisation, it reflects 70% along a, 67% along b and 66% along c, a contrast of 4 points.", "The absorption of a small sphere of it in water has no strong, clear peak between 0.5 and 5 eV, but rises to 73 μm² per μm³ by 5 eV. The sphere's plasmon needs ε₁ near −3.5 and a small ε₂.", "From 0.73 eV to 0.86 eV, ε₁ is negative for one polarisation and positive for another, and that is the widest of several such stretches. But to count as hyperbolic it has to be larger in size than ε₂ in both, and no such range is 0.05 eV wide. Within that stretch it comes nearest at 0.77 eV, where ε is 6.7 + 37i along a, 1.3 + 53i along b and −7.6 + 43i along c."]}, "run_times": {"this_property": ["r²SCAN single point with independent-particle optics (4 atoms, 4,004 k-points, 2,002-point k-mesh for the optics, 74 bands, k·p interpolation between the k-points, spin-polarised): 57 s on 16 vCPUs (AMD EPYC)."]}}